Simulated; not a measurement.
{"property": "XPS core-level shifts at a defect", "host": "rutile SnO₂", "formula": "SnO2", "space_group": "P4_2/mnm", "defect": "vanadium (V, which isn't a vacancy) on a site of Sn", "symbol": "V_Sn(+1)", "charge": 1, "series": ["Core-level shifts of the host's atoms around a guest on a site of Sn in rutile SnO₂"], "method": "Every value is calculated by DFT, and not measured, in the plane-wave PAW program VASP 6.6.1. The cell has 120 sites, on a lattice from r²SCAN in our DFT code, with one mean-value k-point, a cutoff of 410 eV and the PAW files O, Sn_d and V_sv. The start is the lowest state of this charge in an earlier search of many sites, shapes and spins, in r²SCAN and HSE06. Its relaxation is in the meta-GGA r²SCAN, as a closed shell. That state's bonds, charges and core levels are used to choose at most three atoms, within 5.5 Å of the defect. On that structure, r²SCAN, the screened hybrid HSE06 and the GGA PBEsol give each one's binding energy as the difference of two total energies (ΔSCF), without and with a whole core hole. Its electron leaves the cell, the valence electrons relax, and the atoms and the other core electrons are held. The hole has no spin, and there is no spin–orbit coupling. Such an energy holds a constant of the PAW file, so only its shift is given, from a reference in the same supercell. Our own code aligns each cell with the perfect one by its far atoms' core levels, and takes out the potential of a charged defect's images, as Kumagai and Oba's point charges (Phys. Rev. B 89, 195205) in the crystal's calculated static permittivity. Bader charges are from critic2, with the smooth valence density summed in the whole density's basins, so they can differ from all-electron ones. The warm-ups start from neutral atoms' density, which in a charged cell draws a harmless warning from VASP's mixer (BRMIX).", "definitions": "A positive shift is to a higher binding energy. It's that between two peaks of one sample, with one Fermi level, in the limit of few defects. A defect that moves the Fermi level also moves all the peaks together, which isn't counted. A charged defect's own potential is counted, with no screening by free carriers or by a nearby defect of the other sign. The initial-state part is from the Kohn–Sham core level in the ground state, and the screening part is the rest, which is negative where the electrons screen the hole better than at the reference. The final state is the one that an SCF with a closed shell reached, and there are no satellites, widths or intensities. Few atoms lie beside a dilute defect, so a shift doesn't show that its peak could be seen. A small v is a vacancy.", "lab_check": "This method missed its lab check, whose mark was a mean miss of 25%. On 36 shifts of a host's atom with one or two known bonds changed, r²SCAN's mean miss was 0.63 eV, or 56% of the measured shifts' mean size (59% in HSE06 and 52% in PBEsol). Of the 34 that were measured at 0.3 eV or more, it gave 33 the right sign and 1 almost no shift, but it gave the smaller shift of Si–H in silicon the wrong sign. All are lines of O, C, Si, Ge or As, so no metal's line was checked, and none was measured at a lone defect in a bulk crystal. They are of the same bond at a surface, at an interface or in a film, where its strain, screening and charge differ. Our shift was too large in 13 of the 14 where our defect was charged (mostly O–H), and too small in 15 of the 22 where it was neutral. On 6 shifts between two forms of a guest, mostly in heavily doped or implanted samples, r²SCAN's mean miss was 2.55 eV (89%), with every sign right. Most of that miss is from two shifts in SiO₂ between forms of opposite charge, which it made about 2.5 times too large.", "known_error": "In our tests in r²SCAN, a cell about twice as large moved 35 shifts at 16 charged defects by a mean 0.02 eV (1.5% of their mean size) and at most 0.08, and 12 shifts at 6 neutral ones by a mean 0.04 eV (6%) and at most 0.15, at a deep defect in silicon. A cutoff of 600 eV with harder PAW files for the light elements moved 20 shifts by a mean 0.01 eV (0.7%). Like atoms' core levels in the perfect cells differ by up to 0.04 eV, and mostly by under 0.01, so a shift of under 0.1 eV means little. Searching 47 defects again, with three times the random moves, found a state that was over 0.1 eV lower at 5 of their 154 stable charges (3%), all in oxides.", "notes": ["V's own line isn't given, as this defect is the reference for V's other forms in this crystal."], "lines": [{"line": "O 1s", "atom": "O2", "which": "the O whose bonds the defect changes most, or one of several such, which is on or near a site of its own, 1.9 Å from the nearest part of the defect", "neighbours_in_r²SCAN": "1 V at 1.88 Å and 2 Sn at 2.14 to 2.15 Å", "Bader_charge_in_r²SCAN_e": -1.15, "against": "the line of O in the perfect crystal", "shift_eV": {"r²SCAN": 0.24, "HSE06": 0.31, "PBEsol": 0.21}, "agreement_between_methods": "The three methods agree on the sign. They span 0.10 eV, or 39% of their mean size.", "parts_in_r²SCAN_eV": {"initial_state": 0.87, "screening": -0.63}, "alignment_and_images_included_in_r²SCAN_eV": 0.2, "reference_sites_in_r²SCAN": [{"neighbours": "3 Sn at 2.06 to 2.07 Å", "Bader_charge_e": -1.29}]}, {"line": "Sn 3d", "atom": "Sn8", "which": "of the Sn at and around the defect, the one with the largest initial-state shift, which is on or near a site of its own, 3.2 Å from the nearest part of the defect", "neighbours_in_r²SCAN": "6 O at 2.03 to 2.15 Å", "Bader_charge_in_r²SCAN_e": 2.56, "against": "the line of Sn in the perfect crystal", "shift_eV": {"r²SCAN": 0.52, "HSE06": 0.55, "PBEsol": 0.49}, "agreement_between_methods": "The three methods agree on the sign. They span 0.06 eV, or 12% of their mean size.", "parts_in_r²SCAN_eV": {"initial_state": 0.62, "screening": -0.1}, "alignment_and_images_included_in_r²SCAN_eV": 0.19, "reference_sites_in_r²SCAN": [{"neighbours": "6 O at 2.06 to 2.07 Å", "Bader_charge_e": 2.58}]}], "structure_in_r²SCAN": {"shape": "One V lies on a 6-fold site of Sn, with 6 O at 1.88 to 1.95 Å.", "largest_force_eV_per_Å": 0.03, "triplet_above_the_closed_shell_at_this_structure_and_k_point_eV": 1.39, "nearest_and_most_shifted_atoms": {"columns": "atom, x, y and z (Å from the defect's middle), Bader charge (e), and initial-state shift (eV; O 1s and Sn 3d) from its own site in the perfect crystal, or for one of the defect's own atoms from its reference", "rows": ["V1 0.000 0.000 0.000 +2.37 –", "O2 -0.871 0.873 -1.420 -1.15 +0.87", "O3 -0.871 0.873 1.425 -1.15 +0.86", "O4 0.886 -0.887 -1.427 -1.16 +0.80", "O5 0.886 -0.887 1.433 -1.17 +0.79", "O6 -1.368 -1.381 0.002 -1.18 +0.57", "O7 1.382 1.369 0.002 -1.19 +0.56", "Sn8 0.013 -0.011 -3.167 +2.56 +0.62", "Sn9 0.013 -0.011 3.169 +2.56 +0.61", "O10 -3.319 1.468 0.002 -1.27 +0.29", "O11 -1.465 3.326 0.002 -1.27 +0.31", "O12 3.334 -1.480 0.002 -1.27 +0.28", "O13 1.479 -3.338 0.002 -1.27 +0.29", "Sn14 -2.356 -2.367 -1.587 +2.57 +0.32", "Sn15 2.371 2.354 -1.586 +2.57 +0.32", "Sn16 2.370 2.354 1.591 +2.57 +0.32"]}, "primitive_cell_Å": ["0.0000 0.0000 3.2007", "4.7596 0.0000 0.0000", "0.0000 4.7596 0.0000"], "supercell_matrix": [[-2, 2, -1], [2, -1, -2], [-2, -2, 1]], "nearest_image_Å": 12.4}, "run_times": ["r²SCAN relaxation in VASP, with core levels and a triplet's single point (120 atoms): 520 s on 16 vCPUs (AMD EPYC).", "r²SCAN relaxation of the perfect cell in VASP, with core levels (120 atoms): 275 s on 16 vCPUs (AMD EPYC).", "r²SCAN single point in VASP, and its Bader charges in critic2, 2 runs (120 atoms): 169 to 238 s each on 16 vCPUs (AMD EPYC).", "r²SCAN single points without a core hole and with each, in VASP, from a semilocal warm-up, 3 runs (120 atoms): 376 to 843 s each on 16 vCPUs (AMD EPYC).", "HSE06 single point without a core hole, in VASP, from a semilocal warm-up, 2 runs (120 atoms): 693 to 891 s each on 16 vCPUs (AMD EPYC).", "HSE06 single point with a core hole, in VASP, from a semilocal warm-up, 4 runs (120 atoms): 782 to 1,626 s each on 16 vCPUs (AMD EPYC).", "PBEsol single points without a core hole and with each, in VASP, from a semilocal warm-up, 3 runs (120 atoms): 220 to 376 s each on 16 vCPUs (AMD EPYC).", "PBEsol single point without a core hole, in VASP, from a semilocal warm-up (120 atoms): 95 s on 16 vCPUs (Intel Xeon)."]}